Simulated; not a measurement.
{"formula": "BiMnO3", "space_group": "P2_1/c", "property": "effective masses", "method": {"name": "r²SCAN+U without spin–orbit coupling or phonons, as the bare bands' conductivity masses, averaged over each edge's carriers at 300 K", "program": "The DFT code and BoltzTraP2 26.3.1", "known_error": "We have no test on magnets, whose masses depend strongly on the functional and the U."}, "notes": ["A carrier's mass is the harmonic mean over directions.", "The distance to the next band is the least at one k-point, among the states within 0.1 eV of the edge.", "A density-of-states mass is that of one band with both spins which would hold as many carriers.", "The moments are held in their order, which a real crystal may have lost at 300 K. Another order, even of nearly the same energy, can halve or double a heavy mass.", "These masses can depend strongly on the U, and with the same U two codes differed by a quarter in one of our tests. Real carriers in such a crystal may hop as small polarons, which are left out.", "Coordinates of k are in the reciprocal axes of the conventional cell.", "The remaining notes are on the crystal's structure and ground state.", "In our tests on oxides, the gap in r²SCAN with a U missed measured ones by 0.5 eV on average, and was about as often too wide as too narrow.", "r²SCAN+U can choose the wrong magnetic order, or give one to a crystal that really has none."], "caution": "Some of these results are doubtful; see the notes after them.", "structure": {"cell": {"a": 9.684, "b": 5.521, "c": 9.898, "beta": 111.13}, "sites": [["Bi", "4e", 0.1133, 0.0328, 0.3755], ["Bi", "4e", 0.3775, 0.0247, 0.1412], ["Mn", "2a", 0, 0, 0], ["Mn", "2d", 0.5, 0, 0.5], ["Mn", "4e", 0.253, 0.0218, 0.7416], ["O", "4e", 0.1016, 0.6706, 0.106], ["O", "4e", 0.1315, 0.0663, 0.8915], ["O", "4e", 0.1426, 0.1766, 0.1617], ["O", "4e", 0.3369, 0.0584, 0.5608], ["O", "4e", 0.39, 0.7367, 0.3289], ["O", "4e", 0.4173, 0.2452, 0.3404]], "relaxed_in": "r²SCAN+U (U = 1.7 eV on Mn)", "starting_structure": "a calculated one from the Materials Project"}, "values": {"electron_mass_mₑ": 1.1, "electron_masses_by_direction_mₑ": {"along b": 0.69, "at 9° from [101]": 1.1, "at 10° from [10−1]": 2.7}, "electron_density_of_states_mass_mₑ": 1.7, "effective_density_of_conduction_states_at_300_K_per_cm3": 5.8e+19, "conduction_bottom_at": "near k = (0.12, 0.37, −0.01)", "distance_to_the_next_conduction_band_of_its_spin_eV": 0.0, "distance_to_the_conduction_bottom_of_the_other_spin_eV": 1.52, "hole_mass_mₑ": 1.2, "hole_masses_by_direction_mₑ": {"at 12° from [10−1]": 0.78, "at 14° from [101]": 1.6, "along b": 1.9}, "hole_density_of_states_mass_mₑ": 1.8, "effective_density_of_valence_states_at_300_K_per_cm3": 6.2e+19, "valence_top_at": "near k = (0, 0.29, 0)", "distance_to_the_next_valence_band_of_its_spin_eV": 0.0, "distance_to_the_valence_top_of_the_other_spin_eV": 1.27}, "ground_state": {"method": "r²SCAN+U", "program": "dft", "energy_above_hull_meV_per_atom": 22, "magnetic_order": "ferromagnetic"}, "notes_on_the_results": {"notes": ["HSE06 puts the conduction bottom at zone-boundary point k = (0, 0.5, 0), so the electrons' masses may differ from these.", "The gap of these bands, 0.36 eV, is well under HSE06's, 1.65, but HSE06 can overstate the gaps of such compounds, so either may be the nearer.", "The real crystal may be a metal, without these band edges.", "The remaining notes are on the crystal's structure and ground state.", "The ground state's band edges weren't searched for again with spin–orbit coupling, so its gap with that may be too wide."]}, "run_times": {"this_property": ["r²SCAN+U single point with band energies, 9 runs (40 atoms, 96 k-points, spin-polarised): from 43 s (bands at 2 k-points) to 3.7 min (bands at 261 k-points) on 16 vCPUs (AMD EPYC), summing to 20 min.", "BoltzTraP2, band interpolation and Boltzmann transport (40 atoms, 8 bands, 770 irreducible k-points): 24 s on 4 vCPUs (AMD EPYC).", "Together these used 5.5 vCPU-hours."]}}